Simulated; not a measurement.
{"formula": "Cs2CdGe3S8", "space_group": "P2_12_12_1", "property": "relaxed structure and ground state", "method": {"name": "HSEsol", "program": "dft", "in_general": "The crystal is relaxed with density functional theory in a plane-wave PAW code, using HSEsol, a hybrid of PBEsol with a quarter of exact exchange at short range, with spin. DFT starts from a learned potential's guess (PET-MAD or PET-OMat) where that lies near the starting structure, and from the starting structure too where the guess goes far. A few collinear magnetic orders are tried wherever a moment survives, and the relaxation keeps the starting symmetry unless such an order lowers it. All this is at 0 K, for perfectly ordered crystals, without zero-point energy, spin–orbit coupling, a Hubbard U or long-range dispersion forces. Here r²SCAN relaxes each crystal first and searches its magnetic orders. HSEsol then relaxes it again on a coarser k-mesh, and its energy is corrected to the usual mesh by the change that r²SCAN shows between the two. In HSE06, where we tested it, that leaves an error of about 2 meV per atom in an insulator, and up to 20 in a metal. Where both functionals give a crystal no moments and a gap of over 0.15 eV, and r²SCAN shows that the coarser mesh displaces its structure, that is corrected in the same way.", "caveats": ["HSEsol keeps HSE06's screening length, which HSE06's authors chose partly by its agreement with 13 solids' measured band gaps, and this crystal may have been among them."]}, "values": {"volume_Å3_per_atom": 29.08, "density_g_per_cm3": 3.48, "formation_energy_eV_per_atom": -0.799, "band_gap_eV": 3.51, "least_direct_gap_eV": 3.51, "magnetic_order": "none"}, "structure": {"cell": {"a": 7.415, "b": 12.926, "c": 16.99}, "sites": [["Cs", "4a", 0.2253, 0.2054, 0.3498], ["Cs", "4a", 0.2461, 0.1339, 0.9435], ["Cd", "4a", 0.0274, 0.9956, 0.6509], ["Ge", "4a", 0.0274, 0.5323, 0.3463], ["Ge", "4a", 0.2298, 0.549, 0.6793], ["Ge", "4a", 0.2403, 0.5474, 0.0188], ["S", "4a", 0.0024, 0.117, 0.7658], ["S", "4a", 0.0086, 0.4264, 0.2403], ["S", "4a", 0.0087, 0.1063, 0.5284], ["S", "4a", 0.0116, 0.421, 0.4493], ["S", "4a", 0.2128, 0.1279, 0.151], ["S", "4a", 0.2068, 0.3848, 0.6377], ["S", "4a", 0.2331, 0.3821, 0.0586], ["S", "4a", 0.2349, 0.3724, 0.8452]], "relaxed_in": "HSEsol", "starting_structure": "a measured one from the Crystallography Open Database", "before_relaxation": {"space_group": "P2_12_12_1", "cell": {"a": 7.419, "b": 12.51, "c": 17.084}, "sites": [["Cs", "4a", 0.231, 0.1928, 0.3487], ["Cs", "4a", 0.2479, 0.1322, 0.9452], ["Cd", "4a", 0.0298, 0.9992, 0.6518], ["Ge", "4a", 0.029, 0.5297, 0.3461], ["Ge", "4a", 0.2315, 0.5481, 0.6774], ["Ge", "4a", 0.239, 0.5552, 0.0172], ["S", "4a", 0.0041, 0.1182, 0.7701], ["S", "4a", 0.009, 0.4218, 0.2393], ["S", "4a", 0.0097, 0.1158, 0.5307], ["S", "4a", 0.0124, 0.4124, 0.448], ["S", "4a", 0.2104, 0.1294, 0.15], ["S", "4a", 0.2138, 0.3768, 0.6371], ["S", "4a", 0.2323, 0.3833, 0.056], ["S", "4a", 0.2336, 0.3716, 0.8437]]}}, "measured": ["Measured at an unlisted temperature: a = 7.419 Å, b = 12.510 Å and c = 17.084 Å (Morris et al., Chemistry of Materials, 2013; COD 4001809). The relaxed volume is 2.7% larger. In the measured cell, the relaxed fractional coordinates put every atom within 0.17 Å of its measured place."], "notes_on_the_results": {"notes": ["Relaxed Cs₂CdGe₃S₈: space group P2_12_12_1, 56 atoms in the primitive cell, 29.08 Å³ per atom, 3.48 g/cm³", "Neighbours: Cs1 has 10 S at 3.53 to 4.34 Å and 5 Ge at 4.30 to 4.59 Å [1 more S at 4.85 Å]. Cs2 has 9 S at 3.51 to 3.88 Å. Cd has 4 S (1 at 2.50, 2 at 2.51 and 1 at 2.53 Å) [CdS₄ tetrahedron, angles 101 to 117°]. Ge1, Ge2 and Ge3 have 4 S at 2.15 to 2.27 Å [GeS₄ tetrahedron, angles 96 to 118°]. S1 and S5 have 1 Ge at 2.15 to 2.17 Å, 1 Cd at 2.50 to 2.51 Å (Ge–S–Cd 98 to 106°) and 2 Cs at 3.53 to 3.65 Å. S2 and S4 have 2 Ge at 2.22 to 2.27 Å (103 to 105° apart) and 3 Cs (2 at 3.62 to 3.81 and 1 at 4.29 to 4.34 Å). S3 has 1 Ge at 2.15 Å, 1 Cd at 2.53 Å (Ge–S–Cd 99°) and 3 Cs (1 at 3.66, 1 at 3.82 and 1 at 3.88 Å). S6 has 2 Ge at 2.24 Å (84° apart) and 2 Cs at 3.76 and 4.02 Å. S7 has 2 Ge at 2.24 and 2.25 Å (84° apart) and 3 Cs (1 at 3.62, 1 at 3.76 and 1 at 3.81 Å). S8 has 1 Ge at 2.15 Å, 1 Cd at 2.51 Å (Ge–S–Cd 106°) and 1 Cs at 3.51 Å. The shortest Ge–Ge distance is 3.01 Å and Cd–Ge 3.53 Å.", "Formation energy: −0.799 eV per atom, from bcc Cs (space group Im-3m), hcp Cd (space group P6_3/mmc), Ge (space group Fd-3m) and orthorhombic S₈ (space group Fddd).", "Magnetism: no moments.", "r²SCAN had relaxed the crystal to 29.95 Å³ per atom.", "Band gap (HSEsol): 3.51 eV, direct, at a point near k = (0, 0.22, 0). The valence bands are as high at Γ, to within 0.01 eV. On this structure r²SCAN's gap is 2.84 eV, and direct. Here k is in the reciprocal axes of the conventional cell."]}, "run_times": {"this_calculation": ["The learned potential PET-MAD, first guess at the structure, which DFT may not use (56 atoms): 31 s on 4 vCPUs (Intel Xeon).", "r²SCAN single point, 3 runs (56 atoms): from 32 s (8 k-points, spin-polarised) to 58 s (45 k-points) on 16 vCPUs, summing to 2.3 min.", "r²SCAN single point (56 atoms, 4 k-points): 27 s on 4 vCPUs (Intel Xeon).", "r²SCAN relaxation (56 atoms, 8 k-points, 6 steps): 27 s on 16 vCPUs (AMD EPYC).", "HSEsol relaxation (56 atoms, 4 k-points, 5 steps): 17 min on 32 vCPUs (AMD EPYC).", "r²SCAN single point with band energies, 2 runs (56 atoms, 8 k-points): 60 s (bands at 18 k-points) and 70 s (bands at 28 k-points) on 16 vCPUs (Intel Xeon).", "HSEsol single point with band energies (56 atoms, 4 k-points, bands at 3 k-points): 35 min on 32 vCPUs (AMD EPYC).", "Together these used 29 vCPU-hours."]}}